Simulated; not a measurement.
{"formula": "BaSr2F8", "space_group": "Cm", "property": "Bader charges", "method": {"name": "r²SCAN, with Bader's analysis of the density", "program": "our DFT code", "known_error": "In our tests on over 100 crystals, our DFT code's and VASP's mean charges of an element differed by 0.01 e in the median, and by about 0.3 e at most, in perchlorates, where our DFT code's match a calculation with all the electrons."}, "notes": ["Sites are numbered by element in the order of the structure's list, and are given only where an element's atoms differ by 0.05 e or more.", "A Bader charge is not an oxidation state: in a salt it's usually smaller, and in an alloy it also counts how the atoms share the space.", "Our own script averages the atoms' charges, and gives any maximum of the density on a bond between two like atoms of a non-metal or metalloid to those atoms.", "The remaining notes are on the crystal's structure and ground state.", "Where the moments lie on non-metals, the gap in r²SCAN can be far narrower than a hybrid functional's.", "r²SCAN can choose the wrong magnetic order, or give one to a crystal that really has none."], "caution": "The crystal's structure or ground state is in some doubt; see the notes after the results.", "values": {"mean_charges_e": {"Ba": 1.75, "Sr": 1.72, "F": -0.65}, "charges_of_unlike_sites_e": {"F1": -0.43, "F2": -0.49, "F3": -0.84, "F4": -0.46, "F5": -0.84}, "mean_basin_volumes_Å3": {"Ba": 23.3, "Sr": 16.5, "F": 14.9}}, "structure": {"cell": {"a": 7.484, "b": 11.057, "c": 4.269, "beta": 95.5}, "sites": [["Ba", "2a", 0, 0, 0], ["Sr", "4b", 0.0413, 0.316, 0.4927], ["F", "2a", 0.4524, 0, 0.1429], ["F", "2a", 0.6298, 0, 0.838], ["F", "4b", 0.0985, 0.2299, 0.0045], ["F", "4b", 0.2333, 0.0885, 0.5423], ["F", "4b", 0.3563, 0.3666, 0.479]], "relaxed_in": "r²SCAN", "starting_structure": "a calculated one from the Alexandria database"}, "ground_state": {"method": "r²SCAN", "program": "our DFT code", "energy_above_hull_meV_per_atom": 71, "magnetic_order": "ferromagnetic", "kind_of_order_is_decided_in_this_method": false}, "notes_on_the_results": {"notes": ["The remaining notes are on the crystal's structure and ground state.", "The magnetic order is undecided, since the lowest states are too close to rank with confidence."]}, "run_times": {"this_property": ["Our DFT code, r²SCAN single point with Bader charges (11 atoms, 240 k-points, spin-polarised): 28 s on 16 vCPUs (AMD EPYC)."]}}